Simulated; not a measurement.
{"formula": "Ba2CuZn", "space_group": "P6_3/mmc", "property": "relaxed structure and formation energy", "method": {"name": "r²SCAN+rVV10", "program": "dft", "known_error": "On layered crystals in our tests, it missed measured formation enthalpies by 0.08 eV per atom and volumes by 1.9% on average. Its competing phases and elements may have used any of our builds. Put on one zero, their energies agreed within 0.13 meV per atom in nine of ten, but about one magnetic run in fifty ended in another state."}, "notes": ["A learned potential took the relaxation's first steps, and DFT finished it. No distortion of lower symmetry was looked for, except any that an order of spins or orbitals brings, so the crystal may be unstable against one.", "In our tests the cohesive energies of 22 transition metals missed by 0.4 eV per atom on average, and a compound carries its elements' errors in proportion.", "The states at the Fermi level are averaged over about 0.1 eV."], "caution": "Some of these results are doubtful; see the notes after them.", "structure": {"cell": {"a": 4.479, "c": 16.838}, "sites": [["Ba", "4f", "1/3", "2/3", 0.6226], ["Cu", "2c", "1/3", "2/3", 0.25], ["Zn", "2b", 0, 0, 0.25]], "relaxed_in": "r²SCAN+rVV10", "before_relaxation": {"source": "a calculated one from the Open Quantum Materials Database", "space_group": "P6_3/mmc", "cell": {"a": 4.586, "c": 16.693}, "sites": [["Ba", "4f", "1/3", "2/3", 0.6231], ["Cu", "2c", "1/3", "2/3", 0.25], ["Zn", "2b", 0, 0, 0.25]]}}, "values": {"formation_energy_eV_per_atom": null, "cohesive_energy_eV_per_atom": 2.67, "band_gap_eV": 0.0, "states_at_fermi_level_per_eV_per_atom": 0.66, "unenhanced_sommerfeld_coefficient_mJ_per_K2_per_mol_of_atoms": 1.55, "density_g_per_cm3": 4.58, "volume_Å3_per_atom": 36.57, "magnetic_order": "antiferromagnetic", "kind_of_order_is_decided_in_this_method": true, "net_moment_μB_per_formula_unit": 0.0, "dimensions_of_bonding": 2, "is_polar": false, "nearest_neighbours_Å": {"Cu–Zn": 2.59, "Ba–Cu": 3.36}, "neighbours": {"Ba": "3 Cu at 3.36 Å and 3 Zn at 3.36 Å", "Cu": "3 Zn at 2.59 Å and 6 Ba at 3.36 Å", "Zn": "3 Cu at 2.59 Å and 6 Ba at 3.36 Å"}, "energy_above_hull_meV_per_atom": null}, "notes_on_the_results": {"notes": ["The energy above the hull has no value, since the competing phases weren't searched for spins that no one atom holds, which could lower them too. Nor were the elements, so the formation energy, which such spins could change by much of its size, has no value either.", "The strongest bonds, judged by their lengths, form layers, and the shortest contact between those is Ba–Ba at 4.87 Å.", "The spin density's absolute value adds up to 0.72 μB per formula unit, and the moments within atomic spheres, without their signs, to 0.06. Before it's relaxed, this state lies 5.6 meV per atom below the one without spin, and 5.6 on a finer k-mesh. DFT often gives a metal weak moments that the real one lacks, so this one's may not be real.", "In its magnetic order, a distortion strains the crystal by up to 0.8% and shifts atoms by up to 0.07 Å, which is averaged out in the structure that is given."]}, "run_times": {"relaxation_and_ground_state": ["The learned potential PET-MAD, first guess at the structure, which DFT may not use (8 atoms): 9 s on 4 vCPUs (AMD EPYC).", "r²SCAN+rVV10 single point, 7 runs (8 atoms): from 6 s (192 k-points, light settings) to 30 s (192 k-points, spin-polarised, light settings) on 4 vCPUs, summing to 2.4 min.", "r²SCAN+rVV10 single point, 3 runs (spin-polarised, light settings): from 9 s (8 atoms, 192 k-points) to 35 s (16 atoms, 96 k-points) on 16 vCPUs (AMD EPYC), summing to 74 s.", "r²SCAN+rVV10 relaxation, 3 runs (8 atoms): from 10 s (363 k-points, 5 steps) to 98 s (243 k-points, spin-polarised, 12 steps) on 16 vCPUs (AMD EPYC), summing to 3.3 min.", "r²SCAN+rVV10 single point, 13 runs: from 18 s (8 atoms, 72 k-points, light settings) to 14 min (16 atoms, 216 k-points, spin-polarised) on 4 vCPUs (Intel Xeon), summing to 29 min.", "r²SCAN+rVV10 single point (16 atoms, 512 k-points, spin-polarised): 7.1 min on 16 vCPUs (Intel Xeon).", "r²SCAN+rVV10 single point (8 atoms, 72 k-points, spin-polarised, light settings): 6.0 min on 4 vCPUs (Intel Xeon).", "r²SCAN+rVV10 relaxation (16 atoms, 216 k-points, spin-polarised, 6 steps): 4.3 min on 16 vCPUs (Intel Xeon).", "r²SCAN+rVV10 single point with band energies (16 atoms, 216 k-points, bands at 98 k-points, spin-polarised): 3.1 min on 16 vCPUs (Intel Xeon).", "Together these used 7.6 vCPU-hours."]}}